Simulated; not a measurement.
{"formula": "LiP5", "space_group": "Pna2_1", "property": "Seebeck coefficient against doping and temperature", "of": {"carriers": "electrons"}, "method": {"name": "Boltzmann equation at a constant relaxation time, on r²SCAN's bands with spin–orbit coupling", "program": "The DFT code and BoltzTraP2 26.3.1", "known_error": "In our only tests with gaps over 1 eV in r²SCAN, on three oxides and TiCoSb, whose gaps reach 2.2 eV, it fell short of all 14 measured coefficients, typically by a third. Our checks add no k-points between the lines that a note describes, so a value can occasionally be off by several times what they show, above all where many bands cross near an edge, as in a supercell."}, "notes": ["Each mass is that of one parabolic band with as many electrons and the same conductivity or Seebeck coefficient.", "The values without an axis are for grains of all orientations side by side.", "While one sign of carrier conducts, the coefficient depends on how the relaxation time changes with energy, and not on its length. The second set of values has scattering in proportion to the density of states, which in doped crystals missed measurements by more, nearly always falling short, and sometimes had the wrong sign.", "Doping only moves the Fermi level in the static crystal's bands, which is crude at 10²¹ per cm³. Phonon drag and polarons are left out, and whether the crystal can be so doped or so heated isn't calculated.", "The remaining notes are on the crystal's structure and ground state.", "The gap in r²SCAN is typically 20 to 30% too narrow, by our tests."], "caution": "Some of these results are doubtful; see the notes after them.", "structure": {"cell": {"a": 10.52, "b": 6.689, "c": 6.588}, "sites": [["Li", "4a", 0.0781, 0.0373, 0], ["P", "4a", 0.0854, 0.5836, 0.3738], ["P", "4a", 0.0927, 0.5953, 0.858], ["P", "4a", 0.1304, 0.1105, 0.6306], ["P", "4a", 0.1915, 0.4459, 0.1154], ["P", "4a", 0.1919, 0.4214, 0.6154]], "relaxed_in": "r²SCAN", "starting_structure": "a measured one from the Crystallography Open Database"}, "values": {"net_doping_per_cm3": [1e+18, 1e+19, 1e+20, 1e+21], "seebeck_coefficient_microvolt_per_K": {"300 K": [-509, -312, -130, -59], "600 K": [-609, -412, -224, -100], "900 K": [-682, -485, -293, -135]}, "seebeck_coefficient_with_scattering_by_density_of_states_microvolt_per_K": {"300 K": [-471, -275, -94, 37], "600 K": [-546, -348, -154, 3], "900 K": [-600, -403, -207, -39]}, "seebeck_coefficient_by_axis_microvolt_per_K": {"a": {"300 K": [-512, -316, -140, -78], "600 K": [-630, -433, -248, -127], "900 K": [-714, -517, -325, -166]}, "b": {"300 K": [-508, -311, -126, -53], "600 K": [-601, -404, -215, -96], "900 K": [-674, -477, -285, -131]}, "c": {"300 K": [-509, -312, -130, -54], "600 K": [-606, -409, -221, -91], "900 K": [-676, -478, -285, -124]}}, "conductivity_over_relaxation_time_1e18_per_ohm_m_s": {"300 K": [0.06, 0.59, 5.6, 35], "600 K": [0.049, 0.49, 4.6, 31], "900 K": [0.037, 0.37, 3.6, 26]}, "conductivity_over_relaxation_time_by_axis_1e18_per_ohm_m_s": {"a": {"300 K": [0.027, 0.27, 2.6, 21], "600 K": [0.024, 0.24, 2.4, 20], "900 K": [0.021, 0.21, 2.1, 18]}, "b": {"300 K": [0.045, 0.44, 4.1, 22], "600 K": [0.035, 0.35, 3.3, 20], "900 K": [0.026, 0.26, 2.4, 17]}, "c": {"300 K": [0.11, 1.1, 10, 62], "600 K": [0.087, 0.87, 8.2, 52], "900 K": [0.065, 0.65, 6.2, 44]}}, "undoped_seebeck_coefficient_microvolt_per_K": {"900 K": -229}, "undoped_seebeck_coefficient_with_scattering_by_density_of_states_microvolt_per_K": {"900 K": -447}, "undoped_seebeck_coefficient_by_axis_microvolt_per_K": {"a": {"900 K": null}, "b": {"900 K": 113}, "c": {"900 K": -588}}, "undoped_conductivity_over_relaxation_time_1e18_per_ohm_m_s": {"900 K": 0.0012}, "undoped_conductivity_over_relaxation_time_by_axis_1e18_per_ohm_m_s": {"a": {"900 K": 0.00086}, "b": {"900 K": 0.0012}, "c": {"900 K": 0.0017}}, "undoped_carriers_of_each_sign_per_cm3": {"900 K": 2e+16}, "fermi_level_above_the_conduction_band_bottom_eV": {"300 K": [-0.09, -0.03, 0.05, 0.23], "600 K": [-0.24, -0.12, 0.01, 0.2], "900 K": [-0.43, -0.25, -0.06, 0.16]}, "conductivity_mass_in_electron_masses": {"300 K": [0.47, 0.48, 0.5, 0.8], "600 K": [0.57, 0.58, 0.61, 0.92], "900 K": [0.76, 0.76, 0.79, 1.1]}, "seebeck_mass_in_electron_masses": {"300 K": [1.1, 1.1, 1.1, 2.0], "600 K": [1.2, 1.2, 1.3, 1.8], "900 K": [1.4, 1.5, 1.5, 1.8]}, "highest_power_factor_over_relaxation_time_1e10_W_per_m_K2_s": {"300 K": 12, "600 K": 31, "900 K": 49}, "doping_at_that_power_factor_per_cm3": {"300 K": 1e+21, "600 K": 8e+20, "900 K": 8e+20}, "seebeck_coefficient_at_that_power_factor_microvolt_per_K": {"300 K": -59, "600 K": -108, "900 K": -151}, "with_a_coefficient_of_at_least_100_microvolt_per_K": {"highest_power_factor_over_relaxation_time_1e10_W_per_m_K2_s": {"300 K": 9.7}, "doping_at_that_power_factor_per_cm3": {"300 K": 8e+19}, "seebeck_coefficient_at_that_power_factor_microvolt_per_K": {"300 K": -149}}, "gap_of_these_bands_eV": 1.5}, "ground_state": {"method": "r²SCAN", "program": "dft", "energy_above_hull_meV_per_atom": 13, "magnetic_order": "none"}, "notes_on_the_results": {"notes": ["The bands have a gap of 1.50 eV, against a gap of 1.51 eV without spin–orbit coupling.", "Within 0.3 eV of their bottom, the conduction bands have minima at a point near k = (0.17, 0.35, 0) (4 valleys), at a point near k = (0.22, 0.5, 0) (2 valleys, in one spin–orbit branch, 0.09 eV higher), at a point near k = (0, 0.2, 0.32) (4 valleys, 0.19 eV higher) and at a point near k = (0.25, 0.5, 0.5) (2 valleys, shared by 2 bands, 0.24 eV higher). Here k is in the reciprocal axes of the conventional cell. Valleys with a barrier of under 15 meV between them count as one. Where the coupling parts the spins, a valley that is named for a point may lie beside it. Where two bands cross, the interpolation can make the crossing look like a valley.", "The sums count the calculated bands' states within 1.2 eV of the band edges, with BoltzTraP2's limit on the Fermi function's argument (fd._FD_XMAX) set to 60. For the second set, our script finds the mean squared velocity at each energy in bins of 0.005 meV, on up to eight randomly shifted k-meshes.", "BoltzTraP2 interpolated the bands from 619 k-points that symmetry leaves distinct, and misses further points near the edges by about 3 meV. The crystal's lattice planes lie up to 10.5 Å apart, so each k-point near a band edge was put on a line of 12 across the zone, at right angles to those planes. As a check, the sums were repeated with lines of half as many, and with a Fourier series that is smoother from one line to the next, each time with other random shifts. That changes the given tables of Seebeck coefficients and conductivities by 4% or less, with a coefficient's size taken as at least 86 μV/K and at most 500. Any that it changes by over 5%, or doesn't give, is null, as is an axis's coefficient wherever its conductivity is. So is any mass or power factor that rests on one, or itself changes by over 10%, or whose best doping isn't settled.", "The undoped values hang on the gap, and the coefficient above all on the assumption that electrons and holes have the same relaxation time. At 900 K they hold only for a perfect crystal, since a real one's defects can outnumber so few carriers. At 300 and 600 K so few carriers cross the gap that they aren't given.", "The highest power factor is sought among the dopings of 10¹⁷ to 10²¹ per cm³ that give the coefficient the carriers' own sign, and leave the Fermi level within 0.5 eV of the gap. At 300 K it is still rising at one of those limits. At 300 K its coefficient is under 100 μV/K in size, so the carriers' own conduction of heat would leave a poor thermoelectric."]}, "run_times": {"this_property": ["r²SCAN+SOC single point with band energies, 4 runs (24 atoms, 24 k-points): from 25 s (bands at 12 k-points) to 2.1 min (bands at 128 k-points) on 16 vCPUs, summing to 4.9 min.", "r²SCAN+SOC single point with band energies, 2 runs (24 atoms, 24 k-points): 3.2 min (bands at 162 k-points) and 4.7 min (bands at 163 k-points) on 16 vCPUs (Intel Xeon).", "BoltzTraP2, band interpolation and Boltzmann transport, 3 runs (24 atoms, 38 bands): from 29 s to 43 s (both of those: 619 irreducible k-points) on 4 vCPUs (AMD EPYC), summing to 1.9 min.", "BoltzTraP2, band interpolation and search for valleys (24 atoms, 38 bands, 300 irreducible k-points): 9 s on 4 vCPUs (Intel Xeon).", "Together these used 3.6 vCPU-hours."]}}